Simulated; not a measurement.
{"formula": "CuCl2·2H2O", "space_group": "Pmna", "property": "altermagnetism and spin splitting", "method": {"name": "r²SCAN+U+rVV10 (U = 3 eV on Cu)", "program": "dft", "known_error": "Its classing of a given order agreed with a second analysis for all 137 antiferromagnets in our tests, so it is as sure as the calculated order and structure."}, "notes": ["The remaining notes are on the crystal's structure and ground state.", "In our tests on ten oxides and oxychlorides of divalent Cu, the gap in r²SCAN with a U missed measured ones by 0.4 eV on average, and was from 1.0 too narrow to 0.4 too wide.", "r²SCAN+U+rVV10 can choose the wrong magnetic order, or give one to a crystal that really has none."], "values": {"is_altermagnet": false, "largest_spin_moment_within_a_sphere_μB": 0.71, "best_other_order_less_best_altermagnet_meV_per_magnetic_atom": -2.0}, "structure": {"cell": {"a": 7.986, "b": 3.686, "c": 7.234}, "sites": [["Cu", "2a", 0, 0, 0], ["O", "4e", 0.2415, 0, 0], ["H", "8i", 0.1879, 0.1402, 0.4159], ["Cl", "4h", 0, 0.3939, 0.2456]], "relaxed_in": "r²SCAN+U+rVV10 (U = 3 eV on Cu)", "starting_structure": "a measured one from the Crystallography Open Database"}, "ground_state": {"method": "r²SCAN+U+rVV10", "program": "dft", "energy_above_hull_meV_per_atom": 0, "magnetic_order": "antiferromagnetic"}, "notes_on_the_results": {"notes": ["In the calculated order, spins are opposed in all of the Cu–Cu pairs at 3.69 Å. The real crystal's pattern can be another.", "It isn't an altermagnet, since a translation takes one spin's atoms to the other's, which makes the two spins' bands the same at every k-point. Of the orders that were searched, the best altermagnet lies 2 meV per Cu higher. That compares the best order of each sort on the structure and k-points of the search's rougher runs, and so leaves out what each gains by relaxing.", "The remaining notes are on the crystal's structure and ground state.", "Its volume ends 5% smaller than in the measured structure from which it began. The calculation leaves out thermal and zero-point expansion."]}}